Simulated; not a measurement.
{"formula": "La3AgSiS7", "space_group": "P6_3", "property": "surface energy and band edges", "of": {"face": "(1 0 -1 0)", "termination": "half a plane of Ag, with S at 0.79 Å beneath it as cut"}, "method": {"name": "r²SCAN on a slab, with HSE06 for the band edges that are marked so", "program": "dft", "known_error": "In our tests on ten faces, ionisation energies were on average 0.4 eV off in HSE06 and 0.8 in r²SCAN, and up to 1.1 and 1.7 too low (MgO), and seven faces' affinities 0.3 and 0.4 eV off on average, and up to 0.9 and 1.2; the surface energy is untested."}, "notes": ["The band edges are the crystal's own, and leave out the face's states in the gap.", "The cut leaves half of one plane on each side, and a face that ends in a whole plane can have very different values.", "The cut breaks 9.8 La–S (2.97 to 3.10 Å), 6.6 Ag–La (3.33 Å), 3.3 Ag–Ag (2.91 Å) and 3.3 Ag–S (2.45 Å) bonds per nm², for the two new faces together.", "The Ag–La and Ag–Ag pairs were taken for bonds by their distances alone. Here those atoms are at most weakly bonded to each other, so those pairs are better read as contacts.", "The slab is bare and stoichiometric. A learned potential (PET-OMat) chose its cut and starting positions, from which r²SCAN relaxed it, with its middle held. A reconstruction may have been missed.", "The remaining notes are on the crystal's structure and ground state.", "r²SCAN puts Cu's and Ag's filled d levels too high, so such a compound's gap is typically 0.6 to 1.1 eV too narrow, and can close."], "values": {"surface_energy_J_per_m2": 0.69, "ionisation_energy_eV": 5.1, "electron_affinity_eV": 2.84, "ionisation_energy_hse06_eV": 5.41, "electron_affinity_hse06_eV": 2.62, "gap_at_face_eV": 2.15, "filled_surface_states_above_valence_top_eV": 0.11, "tensile_surface_stress_averaged_over_directions_N_per_m": 1.1, "outer_atoms_move_out_from_slab_middle_A": {"Ag": -0.15}}, "structure": {"cell": {"a": 10.497, "c": 5.817}, "sites": [["Ag", "2a", 0, 0, 0], ["La", "6c", 0.121, 0.3596, 0.0363], ["Si", "2b", "1/3", "2/3", 0.6251], ["S", "2b", "1/3", "2/3", 0.2638], ["S", "6c", 0.0868, 0.2637, 0.5243], ["S", "6c", 0.1194, 0.5935, 0.7659]], "relaxed_in": "r²SCAN", "starting_structure": "a measured one from the Crystallography Open Database", "slab": {"atoms": 72, "thickness_A": 27.3, "surface_cell": {"a": 5.82, "b": 10.5, "gamma": 90.0}}}, "ground_state": {"method": "r²SCAN", "program": "dft", "energy_above_hull_meV_per_atom": 0, "magnetic_order": "none"}, "notes_on_the_results": {"notes": ["Another cut of this face gives 0.63 J/m²."]}, "run_times": {"this_property": ["The learned potential PET-OMat, first guess at the structure, which DFT may not use (24 atoms): 8 s on 4 vCPUs (Intel Xeon).", "The learned potential PET-OMat, screening and relaxations of candidate slabs, 4 runs (at most 128 atoms): from 48 s (1 face) to 4.6 min (13 faces) on 16 vCPUs, summing to 8.3 min.", "r²SCAN relaxation in a fixed cell, 10 runs (cell with vacuum): from 36 s (48 atoms, 3 k-points, 6 steps) to 4.6 min (120 atoms, 4 k-points, 9 steps) on 16 vCPUs (AMD EPYC), summing to 15 min.", "r²SCAN single point, 24 runs: from 16 s (48 atoms, 3 k-points, cell with vacuum) to 12 min (120 atoms, 30 k-points, cell with vacuum) on 16 vCPUs (AMD EPYC), summing to 34 min.", "r²SCAN single point, 4 runs (24 atoms): from 16 s (20 k-points) to 49 s (40 k-points) on 4 vCPUs (AMD EPYC), summing to 2.2 min.", "r²SCAN single point with band energies, 5 runs (cell with vacuum): from 2.3 min (72 atoms, 8 k-points, bands at 13 k-points) to 9.2 min (120 atoms, 4 k-points, bands at 14 k-points) on 16 vCPUs (AMD EPYC), summing to 19 min.", "r²SCAN single point with band energies, 2 runs (24 atoms, bands at 1 k-point): 15 s (16 k-points) and 23 s (36 k-points) on 4 vCPUs (AMD EPYC).", "HSE06 single point with band energies (24 atoms, 36 k-points, bands at 2 k-points): 53 s on 32 vCPUs (Intel Xeon).", "HSE06 single point, 5 runs (cell with vacuum): from 12 min (48 atoms, 3 k-points) to 49 min (72 atoms, 2 k-points) on 16 vCPUs (AMD EPYC), summing to 2.7 h.", "Together these used 65 vCPU-hours.", "These runs were for 8 cuts of its faces together."]}}